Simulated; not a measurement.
{"formula": "Yb2MgRuO6", "space_group": "R-3", "property": "magnetic ground state among collinear orders", "method": {"name": "r²SCAN", "program": "dft", "known_error": "On compounds of Ce, Yb and the actinides in our tests, it told rightly whether a magnet has a net moment or is an antiferromagnet in 29 of 41, and gave moments to 30 of 43 that have no magnetic order. Its competing phases and elements may have used any of our builds. Put on one zero, their energies agreed within 0.13 meV per atom in nine of ten, but about one magnetic run in fifty ended in another state."}, "notes": ["The moments are spins alone, and a site's is that within a sphere whose radius is about 0.4 of its atom's shortest bond. That holds only a third to three quarters of a 4d or 5d ion's spin.", "The values with spin–orbit coupling rest on a further run, with no atom moved and the spins started along c. All the others leave it out.", "r²SCAN binds trivalent Yb too weakly, by about 0.6 eV for each Yb atom beyond its usual error, and divalent YbCl₂ by 0.4, in our tests against measurement. It also puts Yb's filled 4f levels too high, which narrows the gap of a compound of divalent Yb or closes it.", "Beside the open 4f shell of trivalent Ce, Eu or Yb, the gap in r²SCAN usually opens at the 4f levels, and was 4 to 8 times too narrow in our tests on five oxides.", "The magnetic orders were compared without spin–orbit coupling, which is strong on Ru, and can change which is lowest."], "caution": "Some of these results are doubtful; see the notes after them.", "values": {"magnetic_order": "antiferromagnetic", "kind_of_order_is_decided_in_this_method": true, "net_moment_μB_per_formula_unit": 0.0, "site_moments_μB": {"Yb": [0.69, -0.69], "Ru": [1.39, -1.39], "O": [0.09, -0.09]}, "with_spin_orbit": {"sizes_of_spin_moments_μB": {"Yb": 0.61, "Ru": 1.37}}, "without_it_on_the_same_k_points": {"sizes_of_spin_moments_μB": {"Yb": 0.69, "Ru": 1.39}}, "list_of_orders": [{"order": "the ground state's order (spins opposed in 2/3 of the Ru–Ru pairs at 5.39 Å, 2/3 of the Yb–Yb pairs at 3.69 Å and none of the Ru–Yb pairs at 3.12 Å)", "energy_meV_per_magnetic_atom": -3.3}, {"order": "spins opposed in all of the Ru–Ru pairs at 5.39 Å, all of the Yb–Yb pairs at 3.69 Å and none of the Ru–Yb pairs at 3.12 Å", "energy_meV_per_magnetic_atom": -2.6}, {"order": "spins opposed in 1/3 of the Ru–Ru pairs at 5.39 Å, 1/3 of the Yb–Yb pairs at 3.69 Å and none of the Ru–Yb pairs at 3.12 Å", "energy_meV_per_magnetic_atom": -2.3}, {"order": "parallel spins", "energy_meV_per_magnetic_atom": 0}, {"order": "Ru opposed to Yb (spins opposed in none of the Ru–Ru pairs at 5.39 Å, none of the Yb–Yb pairs at 3.69 Å and all of the Ru–Yb pairs at 3.12 Å)", "energy_meV_per_magnetic_atom": 56}]}, "structure": {"cell": {"a": 5.522, "c": 13.058}, "sites": [["Yb", "6c", 0, 0, 0.2708], ["Mg", "3a", 0, 0, 0], ["Ru", "3b", 0, 0, 0.5], ["O", "18f", 0.0182, 0.4089, 0.2532]], "relaxed_in": "r²SCAN", "starting_structure": "a calculated one from the Alexandria database"}, "ground_state": {"method": "r²SCAN", "program": "dft", "energy_above_hull_meV_per_atom": 75}, "notes_on_the_results": {"notes": ["By their coarse meshes of k-points, the list's energies can be several meV off.", "Ru spins are opposed in 2/3 of the Ru–Ru pairs at 5.40 Å and in 2/3 at 5.52 Å. Yb spins are opposed in 2/3 of the Yb–Yb pairs at 3.58 Å and in 2/3 at 4.19 Å. The spins form alternating (110) layers, 2.8 Å apart.", "This is the lowest state found from 15 collinear starts. The list's distances and energies, per Yb or Ru atom, are from rougher runs with fewer k-points, on the structure to which parallel spins first relaxed. With the two compared states relaxed and with the full k-points, this state lies 5.5 meV per Yb or Ru atom below parallel spins. The list leaves out further states, from +10.9 up."]}}